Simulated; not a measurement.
{"title": "Co-reactant's ligand exchange, on β-Si₃N₄(0001) with 6.0 NH₂ and 6.0 NH per nm²: first SiH₂I₂ binds at N–H and loses I as HI; and in this step N₂H₄ replaces the grafted group's I with NHNH₂, releasing HI", "sort": "co-reactant's ligand exchange", "process": "Steps of this sort occur in a co-reactant's half-cycle of atomic layer deposition. These molecules and this surface are one of many combinations that were calculated for comparison, and need not be a working process.", "equation": "N–SiH₂I* + N₂H₄ → N–SiH₂(NHNH₂)* + HI", "notation": "A star marks what is bound to the surface. The atoms before a grafted atom count the surface's hydrogens that its ligands have taken, and it may be bonded to more.", "surface": "β-Si₃N₄(0001) with 6.0 NH₂ and 6.0 NH per nm², carrying the product of N–H* + SiH₂I₂ → N–SiH₂I* + HI. Its Si atom is bonded to one NH of the face's own", "molecules": ["SiH₂I₂, diiodosilane", "N₂H₄, hydrazine", "HI, hydrogen iodide"], "series": [{"series": "on several surfaces: first SiH₂I₂ binds at X–H and loses I as HI; and in this step N₂H₄ replaces the grafted group's I with NHNH₂, releasing HI", "what_changes": "the surface", "here": "β-Si₃N₄(0001) with 6.0 NH₂ and 6.0 NH per nm²"}, {"series": "on β-Si₃N₄(0001) with 6.0 NH₂ and 6.0 NH per nm²: first SiH₂L₂ binds at N–H and loses L as HL; and in this step N₂H₄ replaces the grafted group's L with NHNH₂, releasing HL", "what_changes": "the ligand L", "here": "I"}, {"series": "on β-Si₃N₄(0001) with 6.0 NH₂ and 6.0 NH per nm²: first SiH₂I₂ binds at N–H and loses I as HI; and in this step HY replaces the grafted group's I with Y, releasing HI", "what_changes": "the molecule HY", "here": "N₂H₄"}], "method": {"slab": "The slab was cut from the bulk crystal, with five atomic planes. Its lowest layers are held at the bulk's places, and their cut bonds are capped with H. Its top was annealed with the learned potential PET-MAD-S 1.6, and r²SCAN+rVV10 then chose among several forms. The cell has r²SCAN+rVV10's own lattice constants. The crystal's own narrow channels run straight through the slab, to its held back. For this record DFT relaxed all but the 60 held atoms of the slab's 162 (Si₄₆N₆₉H₄₆I), in a periodic cell of 13.16 by 13.16 Å at 120° (1.50 nm²) that is 27.5 Å high. Any DFT that went into making the slab beforehand, as for its lattice constants, was done in our DFT code, another plane-wave PAW code.", "dft": "Plane-wave PAW DFT in VASP 6.6.1, with a cutoff of 500 eV, the Γ point alone, Gaussian smearing of 0.01 eV and a dipole correction. Each gas is one molecule in a box, at the same cutoff. The PAW datasets are VASP's H_GW, I, N_GW_new and Si, whose projectors are applied in real space on slabs. Structures were converged on r²SCAN+rVV10's own forces, to 0.03 eV/Å unless a doubt says otherwise, by our optimiser, in which a learned potential only chooses the next point. Each energy is then a single point from a fresh start, with its total moment held at a whole number. Where a closed shell on a slab had orbitals that polarise easily, or a narrow gap, a start with opposed moments was tried too, and a triplet if that won, if the gap was narrow or, in r²SCAN+rVV10, if one atom had filled and empty levels close together. A molecule with a small gap was tried at other total moments. Other methods began from r²SCAN+rVV10's moments, and on a slab kept an open shell's total. The lowest state is given, and that search can miss a lower one. The values in HSE06-D3(BJ), rev-vdW-DF2 and RPBE are such single points on r²SCAN+rVV10's structures, and not those methods' own minima or saddles. RPBE has no dispersion term, so can put a state that dispersion binds, as it does a large adsorbed molecule, far too high. The values on a finer k-mesh are single points on the same structures. Short launches in RPBE start each run, seed its spins, and print the charges of r²SCAN+rVV10's orbitals, which they then hold still. Their energies and forces, of which VASP can warn, aren't used.", "search": "Paths were searched with the potential PET-MAD (PET-MAD-S 1.6, learned from r²SCAN without spin), with D3(BJ) added. From 4 choices of reacting atoms it relaxed 224 poses with the bonds half made, tried to climb from 33 of them to saddles, and drove the bonds from 20 other starts, and found 23 paths, repeats included. The choices were of these sorts: at the grafted Si, with the molecule's hydrogen going straight to the I; at the grafted Si, with the proton brought to an NH bonded to two Si; at the grafted Si, with the proton brought to an NH₂ bonded to one Si. A second learned potential made 177 further searches for saddles and relaxed 200 poses of the adsorbed gas. The path that is given began as the second potential's proposal. 8 of the lowest paths were then tried in DFT. The record gives one that runs downhill from the gas if there is one, and otherwise the lowest, preferring those without side reactions. Each saddle has a negative curvature in DFT, and was followed down on both sides. A lower path, or another reaction altogether, may exist. Any barrier between the gas and the path's start wasn't searched for in DFT.", "clusters": "A value “on a cluster” is the slab's in HSE06-D3(BJ), plus the named method's less HSE06-D3(BJ)'s on H13IN4Si2, which is cut from each structure around the reacting atoms, with H on its 4 cut bonds. A gas is its own cluster. Those runs are PySCF's, all-electron and scalar-relativistic (X2C), with density fitting and no counterpoise correction. The functionals are in x2c-TZVPPall with added diffuse functions, and the VV10 and rVV10 terms are evaluated on densities that were converged without them. CCSD(T) is on restricted Hartree–Fock orbitals in x2c-TZVPPall, with a frozen core, and without the empty natural orbitals that MP2 and HSE06 hardly fill. MP2 adds those orbitals and the step to x2c-QZVPPall with diffuse functions, without extrapolating. Whatever the cluster leaves out, such as most of a molecule's binding by dispersion, stays the hybrid's. As a test of the cut, the change from r²SCAN+rVV10 to HSE06-D3(BJ) in the barrier differs by 0.05 eV between cluster and slab, or 16% of that value. In six other cases, ωB97M-V's values on a cluster lay a mean 0.07 eV (6%) from its values on the whole slab in our DFT code, mostly binding more, and 0.19 eV (25%) for one adsorption.", "zero_point_terms": "They are harmonic, from the vibrations of 16 atoms at and around the reacting bonds, with all the others held. Each is for r²SCAN+rVV10's own states, and needn't suit a method whose value is between others. DFT's are from central differences of 0.03 Å, which soften the turning of an X–H, so that a free H₂'s or HF's reads up to about 200i cm⁻¹. "}, "known_errors": ["This sort of step missed our check against measurements. Against 4 measured apparent activation energies, of silanes with silica's OH and of water with Al–CH₃, with zero-point terms added, r²SCAN+rVV10 was off by 0.27 eV on average (31% of their mean size), and too low in 2. On the same structures the error was 0.26 eV (30%) in HSE06-D3(BJ), 0.28 eV (33%) in rev-vdW-DF2, 0.48 eV (56%) in RPBE. Of 5 differences over 0.3 eV between those cases, r²SCAN+rVV10 had the right sign in 3, and was off by 0.45 eV (55%) on average. One reference was measured in supercritical CO₂, and one is our slope through two measured rates. No barrier of a metal precursor, or on a nitride, was checked. As a rough test of energies, one molecule's ligand exchanges in r²SCAN+rVV10 released this share of a whole cycle's measured heat, which includes the film's condensation: 72% for Al₂O₃. These checks, and any counts of repeated searches, are from calculations in our DFT code, another code. On our DFT code's structures for 81 cases, VASP's barriers and energies differed from that code's by a mean 0.016 eV in r²SCAN+rVV10 (1.4% of their mean size), by 0.009 eV or less in HSE06-D3(BJ) and RPBE (under 1%), and by 0.031 eV in rev-vdW-DF2 (3%). In the 38 quickest of 64 cases that were repeated whole, r²SCAN+rVV10's values differed by a median 0.013 eV (1%). But three of those searches ended with another path or site, and had values up to fourfold, or 1.5 eV, apart.", "In 97 random steps of this kind, searched with one potential, a second search with twice the tries found a path more than 0.1 eV lower, or one with no barrier, in 16, where barriers averaged 0.9 eV. Three slower ones hadn't ended, and neither search can find a mechanism that wasn't among its routes.", "In our DFT code, a finer k-mesh moved barriers and reaction energies by under 0.01 eV on average (under 1%), and by 0.17 eV at most.", "Energies are electronic ones, extrapolated to no smearing, with no zero-point, thermal or entropy terms and no spin–orbit coupling. They hold for this slab and coverage, and the slab's size wasn't varied for this case."], "reacting_bonds": {"site_and_mechanism": "at the grafted Si, with the proton brought to an NH₂ bonded to one Si (as the search began, since a pair that it drew together doesn't meet on the path)", "bonds_to_form": ["Si159–N163"], "bonds_to_break": ["N163–H165", "Si159–I162"], "pairs_that_the_search_drew_together": ["H165–I162", "H165–N142"]}, "outcome": "Two saddles were found on the path. The path's largest rise is from the path's end to the products apart.", "values": [{"quantity": "barrier", "definition": "The energy of saddle 2 less that of intermediate 1. It's the path's largest rise from a minimum to a later saddle. In CCSD(T) on a cluster, HSE06-D3(BJ), rev-vdW-DF2, RPBE and ωB97M-V on a cluster, another of the path's saddles or minima gives a larger value, which is the one given.", "eV": {"r²SCAN+rVV10": 0.35, "CCSD(T) on a cluster": 0.51, "HSE06-D3(BJ)": 0.37, "rev-vdW-DF2": 0.39, "RPBE": 0.61, "ωB97M-V on a cluster": 0.45, "r²SCAN+rVV10 on a finer k-mesh": 0.35}, "agreement": "The slab's 3 methods with dispersion span 0.04 eV, or 11% of r²SCAN+rVV10's value.", "zero_point_term_to_add_eV": {"r²SCAN+rVV10": -0.11}}, {"quantity": "saddle's energy from the gas", "definition": "The energy of saddle 2 less that of the reactants apart. It's negative where the saddle lies below the gas's level.", "eV": {"r²SCAN+rVV10": -0.13, "CCSD(T) on a cluster": 0.13, "HSE06-D3(BJ)": -0.05, "rev-vdW-DF2": -0.01, "RPBE": 0.63, "ωB97M-V on a cluster": 0.05, "r²SCAN+rVV10 on a finer k-mesh": -0.13}, "agreement": "The slab's 3 methods with dispersion agree on the sign, and span 0.12 eV, or 92% of r²SCAN+rVV10's value. RPBE, without dispersion, has the opposite sign to r²SCAN+rVV10. CCSD(T) on a cluster has the opposite sign to r²SCAN+rVV10. ωB97M-V on a cluster has the opposite sign to r²SCAN+rVV10.", "zero_point_term_to_add_eV": {"r²SCAN+rVV10": -0.02}}, {"quantity": "reverse barrier", "definition": "The energy of saddle 2 less that of the path's end. It's the largest such rise on the way back from the path's end.", "eV": {"r²SCAN+rVV10": 0.63, "CCSD(T) on a cluster": null, "HSE06-D3(BJ)": 0.72, "rev-vdW-DF2": 0.65, "RPBE": 0.65, "ωB97M-V on a cluster": null, "r²SCAN+rVV10 on a finer k-mesh": 0.63}, "agreement": "The slab's 3 methods with dispersion span 0.09 eV, or 14% of r²SCAN+rVV10's value.", "zero_point_term_to_add_eV": {"r²SCAN+rVV10": -0.12}}, {"quantity": "largest rise", "definition": "Each method's own largest rise from one state to a later one, between the reactants and the products, among the states that it calculated. In r²SCAN+rVV10 it's from the path's end to the products apart.", "eV": {"CCSD(T) on a cluster": null, "HSE06-D3(BJ)": 1.32, "rev-vdW-DF2": 1.09, "RPBE": 0.63, "ωB97M-V on a cluster": null}, "zero_point_term_to_add_eV": {"r²SCAN+rVV10": -0.23}}, {"quantity": "adsorption energy", "definition": "The energy of the adsorbed complex less that of the reactants apart. It's negative where the gas binds, before it reacts. Only places near the reacting sites were searched.", "eV": {"r²SCAN+rVV10": -0.45, "CCSD(T) on a cluster": -0.39, "HSE06-D3(BJ)": -0.42, "rev-vdW-DF2": -0.4, "RPBE": 0.02, "ωB97M-V on a cluster": -0.4, "r²SCAN+rVV10 on a finer k-mesh": -0.45}, "agreement": "The slab's 3 methods with dispersion agree on the sign, and span 0.05 eV, or 11% of r²SCAN+rVV10's value.", "zero_point_term_to_add_eV": {"r²SCAN+rVV10": 0.05}}, {"quantity": "reaction energy", "definition": "The energy of the products apart less that of the reactants apart. It's negative where the step releases energy. The surface after was relaxed from this path's end, and may not be in its lowest form.", "eV": {"r²SCAN+rVV10": 0.41, "CCSD(T) on a cluster": 0.43, "HSE06-D3(BJ)": 0.56, "rev-vdW-DF2": 0.43, "RPBE": 0.6, "ωB97M-V on a cluster": 0.44, "r²SCAN+rVV10 on a finer k-mesh": 0.41}, "agreement": "The slab's 3 methods with dispersion agree on the sign, and span 0.15 eV, or 37% of r²SCAN+rVV10's value. RPBE, without dispersion, has the same sign as r²SCAN+rVV10.", "zero_point_term_to_add_eV": {"r²SCAN+rVV10": -0.13}}, {"quantity": "reaction energy to the lowest product found", "definition": "The same equation's energy, to the lowest product of a separate search over sites and conformers, which a learned potential proposed and DFT relaxed. No path to that product was calculated. This case's series take this value. Its route or site, before it relaxed: at the grafted Si, with the molecule's hydrogen going straight to the I. In it Si159 is bonded to H161, H160, N134 and N163; N163 is bonded to H166, N164 and Si159.", "eV": {"r²SCAN+rVV10": 0.34, "HSE06-D3(BJ)": 0.5, "rev-vdW-DF2": 0.36, "RPBE": 0.56, "r²SCAN+rVV10 on a finer k-mesh": 0.34}, "agreement": "The slab's 3 methods with dispersion agree on the sign, and span 0.16 eV, or 47% of r²SCAN+rVV10's value. RPBE, without dispersion, has the same sign as r²SCAN+rVV10."}, {"quantity": "reaction energy before anything leaves", "definition": "The energy of the path's end less that of the reactants apart. At the path's end the acid is a salt, with its proton on N142, 5.9 Å from the halide.", "eV": {"r²SCAN+rVV10": -0.75, "CCSD(T) on a cluster": null, "HSE06-D3(BJ)": -0.77, "rev-vdW-DF2": -0.66, "RPBE": -0.01, "ωB97M-V on a cluster": null, "r²SCAN+rVV10 on a finer k-mesh": -0.75}, "agreement": "The slab's 3 methods with dispersion agree on the sign, and span 0.11 eV, or 15% of r²SCAN+rVV10's value.", "zero_point_term_to_add_eV": {"r²SCAN+rVV10": 0.1}}, {"quantity": "desorption energy of what leaves", "definition": "The energy of the products apart less that of the path's end. It includes the surface's relaxation afterwards, and no barrier to it was searched for. At the path's end the acid is a salt, with its proton on N142, 5.9 Å from the halide.", "eV": {"CCSD(T) on a cluster": null, "HSE06-D3(BJ)": 1.32, "rev-vdW-DF2": 1.09, "RPBE": 0.61, "ωB97M-V on a cluster": null}, "zero_point_term_to_add_eV": {"r²SCAN+rVV10": -0.23}}], "rate_constants": {"about": "log₁₀ of rates in s⁻¹ over one saddle at one site, by harmonic transition-state theory. Each takes its method's energies, and r²SCAN+rVV10's quantum vibrations of the atoms that the zero-point terms cover, with those under 50 cm⁻¹ raised to that. The spread is that of the methods with dispersion. It isn't the whole error, since tunnelling, other paths, anharmonic motion and the other atoms' entropy are left out. None is given where a barrier is too low for the theory, or from a molecule that the method binds by under 3kT. They haven't been checked against measurements, and aren't rates of growth or etching.", "tables": [{"of": "From the gas over saddle 2. It's for a free site and an ideal gas at 1 Torr, and holds while adsorbed molecules mostly desorb again. None is given where they would mostly fill the site. The products lie above this saddle, so the whole step can be far slower.", "rates": [{"celsius": 100, "log10_per_second": {"r²SCAN+rVV10": 3.0, "CCSD(T) on a cluster": -0.4, "HSE06-D3(BJ)": 1.9, "rev-vdW-DF2": 1.5, "RPBE": -7.3, "ωB97M-V on a cluster": 0.6}, "spread_in_decades": 3.4}, {"celsius": 200, "log10_per_second": {"r²SCAN+rVV10": 2.6, "CCSD(T) on a cluster": -0.1, "HSE06-D3(BJ)": 1.7, "rev-vdW-DF2": 1.4, "RPBE": -5.5, "ωB97M-V on a cluster": 0.7}, "spread_in_decades": 2.7}, {"celsius": 300, "log10_per_second": {"r²SCAN+rVV10": 2.3, "CCSD(T) on a cluster": 0.1, "HSE06-D3(BJ)": 1.6, "rev-vdW-DF2": 1.3, "RPBE": -4.3, "ωB97M-V on a cluster": 0.8}, "spread_in_decades": 2.2}, {"celsius": 400, "log10_per_second": {"r²SCAN+rVV10": 2.2, "CCSD(T) on a cluster": 0.3, "HSE06-D3(BJ)": 1.6, "rev-vdW-DF2": 1.3, "RPBE": -3.5, "ωB97M-V on a cluster": 0.8}, "spread_in_decades": 1.9}]}, {"of": "From intermediate 1 over saddle 2. In CCSD(T) on a cluster, HSE06-D3(BJ), rev-vdW-DF2 and RPBE another saddle or minimum gives a larger rise, so there the step is probably slower. The products lie above this saddle, so the whole step can be far slower.", "rates": [{"celsius": 100, "log10_per_second": {"r²SCAN+rVV10": 9.5, "CCSD(T) on a cluster": 8.4, "HSE06-D3(BJ)": 9.8, "rev-vdW-DF2": 9.9, "RPBE": null, "ωB97M-V on a cluster": 8.3}, "spread_in_decades": 1.6}, {"celsius": 200, "log10_per_second": {"r²SCAN+rVV10": 10.3, "CCSD(T) on a cluster": 9.4, "HSE06-D3(BJ)": 10.5, "rev-vdW-DF2": 10.5, "RPBE": null, "ωB97M-V on a cluster": 9.3}, "spread_in_decades": 1.2}, {"celsius": 300, "log10_per_second": {"r²SCAN+rVV10": 10.7, "CCSD(T) on a cluster": 10.0, "HSE06-D3(BJ)": 10.9, "rev-vdW-DF2": 11.0, "RPBE": null, "ωB97M-V on a cluster": 10.0}, "spread_in_decades": 1.0}, {"celsius": 400, "log10_per_second": {"r²SCAN+rVV10": 11.1, "CCSD(T) on a cluster": 10.5, "HSE06-D3(BJ)": 11.3, "rev-vdW-DF2": 11.3, "RPBE": null, "ωB97M-V on a cluster": 10.5}, "spread_in_decades": 0.8}]}, {"of": "Backwards from the path's end over saddle 2. The molecule can desorb instead, so this doesn't rank gases by how readily they react.", "rates": [{"celsius": 100, "log10_per_second": {"r²SCAN+rVV10": 5.4, "HSE06-D3(BJ)": 4.2, "rev-vdW-DF2": 5.1, "RPBE": 5.2}, "spread_in_decades": 1.2}, {"celsius": 200, "log10_per_second": {"r²SCAN+rVV10": 6.9, "HSE06-D3(BJ)": 5.9, "rev-vdW-DF2": 6.6, "RPBE": 6.7}, "spread_in_decades": 1.0}, {"celsius": 300, "log10_per_second": {"r²SCAN+rVV10": 7.9, "HSE06-D3(BJ)": 7.0, "rev-vdW-DF2": 7.6, "RPBE": 7.7}, "spread_in_decades": 0.9}, {"celsius": 400, "log10_per_second": {"r²SCAN+rVV10": 8.5, "HSE06-D3(BJ)": 7.8, "rev-vdW-DF2": 8.4, "RPBE": 8.4}, "spread_in_decades": 0.7}]}]}, "notes": ["Where two minima follow each other on the path, the saddle between them wasn't located. They can differ in conformation or in bonding.", "CCSD(T) on a cluster gave no energy for the path's end. A check of the orbitals showed that its cluster's electronic state or energy is doubtful.", "ωB97M-V on a cluster gave no energy for the path's end. A check of the orbitals showed that its cluster's electronic state or energy is doubtful.", "HSE06-D3(BJ)'s exact exchange is on VASP's coarser grid (PRECFOCK = Fast). "], "states": {"about": "All of these are r²SCAN+rVV10's, unless a key names another method. An atom's number is its place in the cell, and a bonded neighbour is any atom within about 1.3 times the sum of the covalent radii, which at a saddle can be a mere contact. Energies count from the surface before the step, with any arriving gas far away. An imaginary wavenumber is from DFT's curvature along a direction that the optimiser's model gave, so its size is roughly a lower limit. Stiff vibrations are the harmonic ones above 1300 cm⁻¹, of the atoms around the reacting bonds alone. A slab's gap and edges are those of the whole thin slab at its k-points, surface states and underside included, so they aren't the material's own. Where a molecule has no bound empty level, its LUMO is a state of its box. The dipole is the whole cell's, and is positive where its positive end is on top. Bader's charges are from VASP's smooth valence density, in basins that critic2 found, and in tests lay up to 0.23 e from those of our DFT code (about 6% of Si's, and 10% of H's). ", "in_order": [{"state": "the surface before the step", "is": "a minimum", "lengths_Å": {"Si159–I162": 2.5}, "stiff_vibrations_per_cm": [1527, 2228, 2238, 3247, 3513, 3612], "bonded_neighbours_Å": {"N142": "H148 1.01, H146 1.01, Si89 1.72", "Si159": "H160 1.48, H161 1.48, N134 1.68, I162 2.50", "I162": "Si159 2.50"}, "bader_charges_e": {"N142": -1.67, "Si159": 2.63, "I162": -0.62}, "gap_eV": {"r²SCAN+rVV10": 3.86, "HSE06-D3(BJ)": 4.44}, "band_edges_from_the_vacuum_eV": {"r²SCAN+rVV10": {"highest_filled": -4.8, "lowest_empty": -0.94}, "HSE06-D3(BJ)": {"highest_filled": -5.42, "lowest_empty": -0.97}}, "dipole_e_Å": 0.29}, {"state": "the arriving gas", "is": "a molecule of N₂H₄", "lengths_Å": {"N163–H165": 1.02}, "stiff_vibrations_per_cm": [1328, 1666, 1680, 3418, 3430, 3524, 3530], "bonded_neighbours_Å": {"N163": "H166 1.01, H165 1.02, N164 1.43", "H165": "N163 1.02"}, "bader_charges_e": {"N163": -0.81, "H165": 0.4}, "homo_lumo_gap_eV": {"r²SCAN+rVV10": 5.76, "HSE06-D3(BJ)": 6.31}}, {"state": "the adsorbed complex", "is": "a minimum off the path, the lowest that was found with the gas whole, which may lie at another site", "energy_eV": -0.45, "lengths_Å": {"N163–H165": 1.02, "N164–H146": 2.16, "H167–I162": 3.11}, "bonded_neighbours_Å": {"H146": "N142 1.02", "I162": "Si159 2.51", "N163": "H166 1.02, H165 1.02, N164 1.43", "N164": "H167 1.01, H168 1.02, N163 1.43", "H165": "N163 1.02", "H167": "N164 1.01"}, "bader_charges_e": {"H146": 0.47, "I162": -0.62, "N163": -0.81, "N164": -0.83, "H165": 0.39, "H167": 0.43, "sum over the atoms from the gas": 0.01}, "gap_eV": {"r²SCAN+rVV10": 3.73, "HSE06-D3(BJ)": 4.19}, "dipole_e_Å": 0.58}, {"state": "the path's start", "is": "a minimum", "energy_eV": -0.24, "lengths_Å": {"Si159–N163": 2.14, "N163–H165": 1.03, "Si159–I162": 2.61, "H165–I162": 4.18, "H165–N142": 3.22}}, {"state": "saddle 1", "is": "a saddle", "energy_eV": -0.16, "lengths_Å": {"Si159–N163": 2.01, "N163–H165": 1.04, "Si159–I162": 2.85, "H165–I162": 4.29, "H165–N142": 3.51}, "angles_deg": {"H165–N163–Si159": 105, "I162–Si159–N163": 83}, "bonded_neighbours_Å": {"N142": "H148 1.01, H146 1.01, Si89 1.72", "Si159": "H161 1.48, H160 1.51, N134 1.69, N163 2.01, I162 2.85", "I162": "Si159 2.85", "N163": "H166 1.02, H165 1.04, N164 1.44, Si159 2.01", "H165": "N163 1.04"}, "bader_charges_e": {"N142": -1.67, "Si159": 2.69, "I162": -0.63, "N163": -1.04, "H165": 0.51}, "gap_eV": {"r²SCAN+rVV10": 3.66, "HSE06-D3(BJ)": 4.34}, "dipole_e_Å": 0.2}, {"state": "intermediate 1", "is": "a minimum", "energy_eV": -0.47, "lengths_Å": {"Si159–N163": 1.88, "N163–H165": 1.07, "Si159–I162": 3.92, "H165–I162": 5.07, "H165–N142": 3.7}, "bonded_neighbours_Å": {"N142": "H146 1.01, H148 1.01, Si89 1.72", "Si159": "H161 1.47, H160 1.48, N134 1.68, N163 1.88", "I162": "none", "N163": "H166 1.03, H165 1.07, N164 1.45, Si159 1.88", "H165": "N163 1.07"}, "bader_charges_e": {"N142": -1.69, "Si159": 2.82, "I162": -0.78, "N163": -1.14, "H165": 0.53}, "gap_eV": {"r²SCAN+rVV10": 3.76, "HSE06-D3(BJ)": 4.01}, "dipole_e_Å": -0.03}, {"state": "intermediate 2", "is": "a minimum", "energy_eV": -0.25, "lengths_Å": {"Si159–N163": 1.87, "N163–H165": 1.07, "Si159–I162": 3.67, "H165–I162": 4.97, "H165–N142": 1.81}}, {"state": "saddle 2", "is": "a saddle", "energy_eV": -0.13, "lengths_Å": {"Si159–N163": 1.82, "N163–H165": 1.33, "Si159–I162": 3.68, "H165–I162": 5.24, "H165–N142": 1.3}, "angles_deg": {"H165–N163–Si159": 111, "I162–Si159–N163": 89}, "imaginary_wavenumber_per_cm": 888, "bonded_neighbours_Å": {"N142": "H148 1.02, H146 1.02, H165 1.30, Si89 1.80", "Si159": "H161 1.47, H160 1.49, N134 1.69, N163 1.82", "I162": "none", "N163": "H166 1.03, H165 1.33, N164 1.46, Si159 1.82", "H165": "N142 1.30, N163 1.33"}, "bader_charges_e": {"N142": -1.58, "Si159": 2.83, "I162": -0.79, "N163": -1.14, "H165": 0.51}, "gap_eV": {"r²SCAN+rVV10": 3.45, "HSE06-D3(BJ)": 3.76}, "dipole_e_Å": -0.26}, {"state": "the path's end", "is": "a minimum", "energy_eV": -0.75, "lengths_Å": {"Si159–N163": 1.71, "N163–H165": 4.99, "Si159–I162": 5.15, "H165–I162": 5.93, "H165–N142": 1.02}, "bonded_neighbours_Å": {"N142": "H165 1.02, H148 1.03, H146 1.05, Si89 1.84", "Si159": "H161 1.48, H160 1.49, N163 1.71, N134 1.73", "I162": "none", "N163": "H166 1.02, N164 1.43, Si159 1.71", "H165": "N142 1.02"}, "bader_charges_e": {"N142": -1.56, "Si159": 2.88, "I162": -0.79, "N163": -1.25, "H165": 0.49}, "gap_eV": {"r²SCAN+rVV10": 3.71, "HSE06-D3(BJ)": 4.11}, "dipole_e_Å": -0.67}, {"state": "the surface after the step", "is": "a minimum", "lengths_Å": {"Si159–N163": 1.73}, "bonded_neighbours_Å": {"N142": "H146 1.01, H148 1.01, Si89 1.72", "Si159": "H160 1.48, H161 1.49, N134 1.70, N163 1.73", "N163": "H166 1.01, N164 1.42, Si159 1.73"}, "bader_charges_e": {"N142": -1.66, "Si159": 2.88, "N163": -1.21}, "gap_eV": {"r²SCAN+rVV10": 3.69, "HSE06-D3(BJ)": 4.1}, "band_edges_from_the_vacuum_eV": {"r²SCAN+rVV10": {"highest_filled": -4.25, "lowest_empty": -0.56}, "HSE06-D3(BJ)": {"highest_filled": -4.86, "lowest_empty": -0.76}}, "dipole_e_Å": 0.75}, {"state": "the leaving gas", "is": "a molecule of HI", "lengths_Å": {"H165–I162": 1.61}, "stiff_vibrations_per_cm": [2343], "bonded_neighbours_Å": {"I162": "H165 1.61", "H165": "I162 1.61"}, "bader_charges_e": {"I162": 0.04, "H165": -0.04}, "homo_lumo_gap_eV": {"r²SCAN+rVV10": 5.6, "HSE06-D3(BJ)": 6.19}}]}, "structures": {"about": "Positions in Å of the reacting groups and the atoms that hold them, with the vacuum along +z. The slab is periodic in its plane, so two bonded atoms may be printed a cell apart. The minima and saddles are r²SCAN+rVV10's.", "the path's start": "Si89 10.47 0.23 13.02; N134 8.53 -2.52 14.41; N142 10.92 1.14 14.42; H146 10.56 0.78 15.29; H148 11.90 1.38 14.50; Si159 9.25 -2.35 15.95; H160 10.25 -1.27 16.22; H161 10.18 -3.53 15.92; I162 8.11 -3.41 18.04; N163 7.96 -0.70 16.35; N164 6.54 -0.92 16.30; H165 8.17 0.02 15.65; H166 8.26 -0.34 17.26; H167 6.08 -0.19 16.85; H168 6.39 -1.80 16.79", "saddle 1": "Si89 10.48 0.23 13.02; N134 8.54 -2.47 14.43; N142 10.91 1.15 14.41; H146 10.53 0.79 15.28; H148 11.89 1.39 14.51; Si159 8.92 -2.10 16.03; H160 9.86 -0.93 16.17; H161 9.83 -3.15 16.56; I162 7.14 -3.69 17.59; N163 7.60 -0.64 16.43; N164 6.19 -0.84 16.24; H165 7.85 0.14 15.80; H166 7.82 -0.33 17.39; H167 5.69 -0.09 16.73; H168 5.97 -1.72 16.71", "saddle 2": "Si89 10.43 0.22 12.95; N134 8.49 -2.41 14.51; N142 10.91 0.95 14.52; H146 11.93 1.09 14.56; H148 10.49 1.87 14.62; Si159 9.53 -2.22 15.83; H160 10.96 -2.44 15.47; H161 9.21 -3.12 16.95; I162 6.21 -2.25 17.42; N163 9.76 -0.51 16.39; N164 8.57 0.27 16.72; H165 10.40 0.20 15.46; H166 10.38 -0.58 17.20; H167 8.84 0.94 17.43; H168 7.87 -0.37 17.13", "the path's end": "Si89 10.40 0.20 12.91; N134 8.60 -2.47 14.41; N142 10.98 1.15 14.38; H146 11.95 1.49 14.17; H148 10.38 1.99 14.44; Si159 8.50 -2.09 16.09; H160 9.15 -0.76 16.24; H161 9.23 -3.15 16.82; I162 4.42 -5.09 16.96; N163 6.96 -2.00 16.82; N164 6.13 -0.87 16.50; H165 10.90 0.63 15.25; H166 6.46 -2.81 17.18; H167 5.84 -0.44 17.38; H168 5.29 -1.19 16.03"}, "run_times": ["search for the lowest product with the learned potential PET-MAD and D3(BJ), 2 runs (164 to 168 atoms): 480 to 769 s each on 16 vCPUs (AMD EPYC, Intel Xeon).", "first guesses at the step's saddles with the learned potential PET-MAD and D3(BJ), 2 runs (164 to 168 atoms): 642 to 903 s each on 16 vCPUs (AMD EPYC).", "relaxations with a learned potential, and not DFT, 3 runs (162 to 168 atoms): 47 to 57 s each on one shared H100.", "checks of the proposed structures with the learned potential PET-MAD and D3(BJ), 3 runs (164 to 168 atoms): 40 to 544 s each on 8 vCPUs (AMD EPYC).", "search for the step's paths with the learned potential PET-MAD and D3(BJ) (168 atoms): 13,253 s on 16 vCPUs (AMD EPYC).", "searches for saddles and their ends with a learned potential, and not DFT, 3 runs (168 atoms): 15 to 495 s each on one shared H100.", "single points of a molecule or a capped cluster in HSE06-D3(BJ), ωB97M-V, r²SCAN+rVV10, in a triple-zeta basis, in PySCF, 9 runs (2 to 20 atoms): 10 to 1,040 s each on 8 vCPUs (AMD EPYC, Intel Xeon).", "CCSD(T) of a molecule or a capped cluster in a triple-zeta basis, with MP2 in a quadruple-zeta one, in PySCF, 4 runs (2 to 18 atoms): 10 to 381 s each on 8 vCPUs (AMD EPYC, Intel Xeon).", "CCSD(T) of a molecule or a capped cluster in a triple-zeta basis, with MP2 in a quadruple-zeta one, in PySCF, 5 runs (20 atoms): 532 to 1,063 s each on 16 vCPUs (AMD EPYC, Intel Xeon)."]}